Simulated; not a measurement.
{"material": "amorphous In₅₉Sn₂₃Si₁₈ oxide", "family": "amorphous oxide semiconductors", "design": {"base": "In", "second": "Sn", "second_percent": 23, "third": "Si", "third_percent": 18, "fourth": null, "fourth_percent": 0}, "nominal_atomic_percent": {"In": 21.81, "O": 63.03, "Si": 6.65, "Sn": 8.5}, "method": "One cell of this glass, which learned potentials quenched from the melt and DFT then relaxed. One cell's values scatter about the glass's. Springs kept the hot anions from pairing. So fast a quench leaves more disorder than a real glass has, and the composition may really crystallise or unmix. VASP then calculated the cells in r²SCAN+rVV10 at one k-point, without spin. A cell counts as relaxed if no force is over 0.15 eV/Å. A learned potential proposes how the ions follow a strain or a field, and directions in which it slides are pinned. That can leave one cell's modulus a fifth too high. The moduli are Voigt's averages, an upper bound. Neighbours are counted within 1.32 times the cation's usual distance to its three nearest anions, and their means are over the cations. The mean bond length averages each kind of bond's median. The formation energy is from the elements' crystals and molecules, whose runs had their own cutoff and k-meshes, with no correction. The electrons' responses are plain r²SCAN's. ε∞ is from our DFT code, by perturbation theory on a 3×3×3 mesh, with the cells as VASP had relaxed them. The ions' part of κ is VASP's, with Born charges from a finite field at one k-point. The spectrum is VASP's, of independent electrons on a 3×3×3 mesh, with the empty bands raised by HSE06's shift. Tauc's line is fitted where α is 30,000 to 200,000 per cm, and no gap is given where it ends well below the cells' lowest transitions. The index is at 633 nm, from our DFT code's ε∞, with that spectrum's dispersion.", "check_against_measurements": {"summary": "Against measurements on dense films and bulk glasses of oxides and oxynitrides, this method's mean error, and its root-mean-square error in a change, were: density 1% low and 5% (45 cases); Young's modulus 18% low and 21% (29 cases); index 1% high and 3% (34 cases); dielectric constant κ 3% low and 37% (76 cases); Tauc gap 13% low and 23% (31 cases, and 1 with no value). Over amorphous materials of all sorts, they were 1% high and 2% for 50 bond lengths, and 1% high and 13% for 53 coordination numbers. No formation energy or thermal conductivity was compared. Those cases had ε∞ from VASP's finite field at one k-point, so the index and κ with our DFT code's ε∞ haven't been compared with measurements.", "properties": {"density": {"bar": "met", "least_change_taken_as_resolved": "12%"}, "Young's modulus": {"bar": "missed, with an error in a change of 21% (23% among films), against a bar of 11% and 64% for predicting no change", "least_change_taken_as_resolved": "26%"}, "refractive index": {"bar": "missed, with an error in a change of 4.1% among films, against a bar of 3.5% and 19% for predicting no change", "least_change_taken_as_resolved": "7%"}, "dielectric constant κ": {"bar": "missed, with an error in a change of 37% (45% among films), against a bar of 15% and 90% for predicting no change", "least_change_taken_as_resolved": "57%"}, "mean bond length": {"bar": "missed, with an error in a change of 2.7% among films, against a bar of 2% and 22% for predicting no change", "least_change_taken_as_resolved": "4%"}, "mean coordination number": {"bar": "missed, with an error in a change of 13% (15% among films), against a bar of 10% and 69% for predicting no change", "least_change_taken_as_resolved": "17%"}}}, "atoms_in_the_cell": {"In": 22, "O": 63, "Si": 7, "Sn": 8}, "density_g_per_cm3": 6.035, "youngs_modulus_gpa": 107.405, "mean_coordination": 5.486, "mean_bond_length_angstrom": 2.081, "formation_energy_ev_per_atom": -2.019, "static_dielectric_constant": 12.925, "refractive_index": 2.03, "bulk_modulus_gpa": 99.887, "shear_modulus_gpa": 40.659, "electronic_dielectric_constant": 3.953, "hse06_gap_between_levels_at_gamma_ev": 2.621, "failures": [], "structure_from_the_learned_potential": {"cubic_cell_side_angstrom": 10.914, "positions_angstrom": {"In": [[4.672, 3.702, 2.083], [0.391, 7.672, 10.272], [4.518, 3.68, 5.88], [1.138, 0.387, 8.073], [6.916, 0.871, 0.676], [6.365, 6.98, 2.857], [2.039, 2.732, 0.379], [8.203, 6.384, 10.45], [0.135, 5.721, 2.695], [3.81, 0.246, 0.749], [9.419, 0.614, 5.34], [3.738, 0.62, 6.356], [6.187, 10.493, 3.834], [1.136, 8.942, 5.386], [5.489, 8.101, 10.696], [2.86, 7.936, 2.2], [8.698, 7.72, 4.929], [2.673, 8.075, 7.99], [9.79, 9.256, 7.816], [6.521, 5.921, 7.475], [9.014, 8.978, 1.951], [8.343, 2.881, 8.85]], "O": [[10.345, 7.703, 6.281], [2.521, 7.511, 5.985], [4.437, 8.769, 8.825], [9.76, 2.288, 10.391], [10.552, 9.218, 0.502], [4.501, 7.554, 3.607], [9.914, 7.499, 3.153], [2.024, 6.407, 3.353], [6.911, 3.551, 5.365], [9.326, 4.821, 9.117], [9.876, 2.63, 5.143], [8.502, 5.42, 6.632], [7.353, 1.055, 4.749], [1.912, 6.769, 0.507], [6.488, 3.961, 8.421], [3.459, 9.213, 0.741], [1.478, 0.953, 10.153], [1.758, 3.232, 3.88], [6.9, 7.765, 6.451], [1.776, 1.872, 6.674], [10.012, 0.089, 8.903], [5.676, 10.256, 10.464], [10.876, 10.437, 6.364], [10.593, 5.076, 4.687], [2.469, 4.677, 6.067], [8.187, 4.326, 0.334], [3.694, 3.379, 7.987], [0.25, 4.212, 7.341], [5.504, 0.109, 2.056], [10.088, 10.461, 3.605], [5.518, 10.029, 5.735], [7.634, 6.1, 4.24], [1.038, 9.09, 8.812], [7.307, 7.765, 1.002], [7.433, 8.865, 3.503], [4.192, 2.09, 10.747], [0.506, 3.918, 1.516], [1.09, 6.467, 8.372], [6.541, 6.829, 9.362], [10.138, 6.201, 0.487], [2.515, 9.997, 6.817], [3.335, 4.447, 0.689], [1.433, 9.214, 3.267], [8.311, 9.756, 6.144], [8.692, 10.909, 1.024], [1.653, 0.629, 4.031], [9.463, 7.491, 8.918], [3.931, 1.764, 4.629], [4.435, 6.717, 0.837], [4.321, 4.515, 3.943], [5.527, 1.928, 6.696], [6.311, 5.092, 1.958], [8.201, 1.789, 7.061], [3.178, 1.955, 2.14], [8.697, 3.926, 2.832], [4.354, 0.54, 8.466], [6.835, 1.675, 9.703], [6.632, 9.976, 8.075], [6.547, 2.664, 1.745], [1.249, 4.0, 9.834], [4.833, 5.715, 6.311], [3.413, 5.979, 9.318], [0.714, 0.575, 1.647]], "Si": [[0.679, 10.672, 3.025], [7.51, 4.002, 1.77], [2.597, 1.9, 3.683], [5.253, 10.179, 8.89], [3.244, 5.934, 0.033], [7.016, 2.062, 6.001], [6.764, 9.352, 6.583]], "Sn": [[10.324, 4.2, 10.812], [5.154, 2.501, 8.992], [8.661, 4.413, 4.778], [3.454, 6.184, 4.8], [10.464, 0.33, 10.872], [0.777, 3.438, 5.577], [10.166, 5.993, 7.574], [2.155, 4.687, 8.175]]}}, "structure_relaxed_by_dft": {"cubic_cell_side_angstrom": 10.879, "positions_angstrom": {"In": [[4.68, 3.634, 2.077], [0.403, 7.661, 10.25], [4.52, 3.676, 5.849], [1.165, 0.367, 8.065], [6.839, 0.833, 0.681], [6.322, 6.952, 2.826], [2.019, 2.743, 0.418], [8.187, 6.366, 10.42], [0.127, 5.707, 2.699], [3.689, 0.236, 0.646], [9.378, 0.611, 5.314], [3.725, 0.628, 6.346], [6.085, 10.441, 3.801], [1.117, 8.913, 5.361], [5.474, 8.051, 10.632], [2.846, 7.922, 2.182], [8.661, 7.704, 4.907], [2.675, 8.05, 7.95], [9.742, 9.238, 7.794], [6.499, 5.894, 7.448], [8.969, 8.955, 1.943], [8.341, 2.857, 8.827]], "O": [[10.304, 7.679, 6.273], [2.49, 7.483, 5.954], [4.447, 8.726, 8.761], [9.774, 2.278, 10.366], [10.548, 9.203, 0.53], [4.481, 7.575, 3.603], [9.887, 7.491, 3.154], [2.014, 6.394, 3.338], [6.879, 3.53, 5.335], [9.315, 4.811, 9.083], [9.848, 2.619, 5.091], [8.473, 5.396, 6.613], [7.297, 1.024, 4.721], [1.899, 6.726, 0.514], [6.488, 3.947, 8.401], [3.368, 9.167, 0.666], [1.561, 0.913, 10.163], [1.752, 3.237, 3.863], [6.87, 7.739, 6.443], [1.779, 1.866, 6.666], [9.993, 0.099, 8.891], [5.654, 10.195, 10.433], [10.841, 10.41, 6.347], [10.562, 5.08, 4.701], [2.457, 4.666, 6.042], [8.167, 4.287, 0.305], [3.701, 3.374, 7.96], [0.249, 4.18, 7.332], [5.379, 0.1, 2.031], [10.049, 10.419, 3.593], [5.471, 9.994, 5.728], [7.591, 6.082, 4.222], [1.052, 9.072, 8.794], [7.288, 7.744, 0.986], [7.381, 8.844, 3.482], [4.23, 2.111, 10.739], [0.501, 3.899, 1.534], [1.099, 6.445, 8.352], [6.523, 6.787, 9.33], [10.11, 6.191, 0.51], [2.516, 9.961, 6.788], [3.333, 4.431, 0.719], [1.452, 9.207, 3.248], [8.284, 9.723, 6.109], [8.645, 10.874, 1.015], [1.635, 0.642, 4.042], [9.439, 7.475, 8.905], [3.932, 1.76, 4.604], [4.424, 6.711, 0.862], [4.322, 4.511, 3.914], [5.511, 1.912, 6.692], [6.298, 5.064, 1.922], [8.189, 1.776, 7.023], [3.154, 1.934, 2.127], [8.711, 3.97, 2.805], [4.327, 0.54, 8.465], [6.837, 1.646, 9.667], [6.632, 9.968, 8.047], [6.57, 2.625, 1.776], [1.259, 3.987, 9.811], [4.804, 5.714, 6.297], [3.424, 5.955, 9.302], [0.694, 0.624, 1.659]], "Si": [[0.674, 10.654, 3.021], [7.507, 3.98, 1.752], [2.587, 1.902, 3.671], [5.245, 10.147, 8.856], [3.243, 5.908, 0.051], [6.986, 2.037, 5.973], [6.735, 9.327, 6.557]], "Sn": [[10.304, 4.199, 10.783], [5.16, 2.499, 8.969], [8.631, 4.407, 4.762], [3.444, 6.173, 4.773], [10.433, 0.332, 10.855], [0.773, 3.426, 5.562], [10.145, 5.976, 7.541], [2.162, 4.668, 8.148]]}}, "run_times": ["r²SCAN response to a field in our DFT code, 4 runs (100 to 103 atoms): 27 to 34 s each on one H100."]}